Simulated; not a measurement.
{"formula": "Zr6RhSe2", "space_group": "P-62m", "property": "plasma frequency and Fermi velocity", "method": {"name": "r²SCAN", "program": "The DFT code and BoltzTraP2 26.3.1", "known_error": "In our tests on 28 metals, its plasma frequencies missed the measured ones by 13% in the median and were mostly too high, most of all in the magnets Fe and FeSn, at 1.7 and 2.6 times the measured."}, "notes": ["BoltzTraP2 interpolated the bands from 120 irreducible k-points. The sums over the Fermi surface are at 300 K, without spin–orbit coupling. The plasma frequency is Drude's, unscreened. All electrons are taken to have one mean free path λ, which isn't calculated. Correlations that make electrons heavier are left out."], "caution": "The crystal's structure or ground state is in some doubt; see the notes after the results.", "structure": {"cell": {"a": 7.562, "c": 3.625}, "sites": [["Zr", "3f", 0.4161, 0, 0], ["Zr", "3g", 0.746, 0, 0.5], ["Rh", "1a", 0, 0, 0], ["Se", "2d", "1/3", "2/3", 0.5]], "relaxed_in": "r²SCAN", "starting_structure": "a calculated one from the Alexandria database"}, "values": {"plasma_frequency_eV": 3.22, "rms_fermi_velocity_1e5_m_per_s": 3.78, "resistivity_times_mean_free_path_1e-16_ohm_m2": 18.8, "lowest_plasma_frequency_eV": 1.87, "highest_plasma_frequency_eV": 4.91, "resistivity_times_mean_free_path_along_best_axis_1e-16_ohm_m2": 8.3, "resistivity_times_mean_free_path_along_worst_axis_1e-16_ohm_m2": 51.0}, "ground_state": {"method": "r²SCAN", "program": "dft", "energy_above_hull_meV_per_atom": 43, "magnetic_order": "none"}, "notes_on_the_results": {"notes": ["The plasma frequency is 1.87 eV in the ab plane and 4.91 along c, with a root mean square of 3.22. On their own k-mesh, these sums have 0.55 states per eV and atom at the Fermi level.", "The resistivity times λ is 51.0 × 10⁻¹⁶ Ω m² in the ab plane and 8.30 along c, with a harmonic mean of 18.8.", "The remaining notes are on the crystal's structure and ground state.", "The crystal lies 43 meV per atom above another structure of this formula, one built by analogy with a form of Zr₆FeSe₂, in space group Pnnm."]}, "run_times": {"this_property": ["r²SCAN single point with band energies (9 atoms, 297 k-points, bands at 49 k-points): 27 s on 4 vCPUs (Intel Xeon).", "r²SCAN single point with band energies, 2 runs (9 atoms, 297 k-points): 13 s (bands at 120 k-points) and 21 s (bands at 320 k-points) on 16 vCPUs (AMD EPYC).", "BoltzTraP2, band interpolation and Boltzmann transport, 2 runs (9 atoms, 9 bands): 3 s (49 irreducible k-points) and 3 s (120 irreducible k-points) on 4 vCPUs (AMD EPYC).", "Together these used 11 vCPU-minutes."]}}